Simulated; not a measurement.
{"formula": "Li2MgPt2O6", "space_group": "C2/m", "property": "effective masses", "method": {"name": "r²SCAN without spin–orbit coupling or phonons, as the bare bands' conductivity masses, averaged over each edge's carriers at 300 K", "program": "The DFT code and BoltzTraP2 26.3.1", "known_error": "We have no test on the edges of a gap that may lie between d levels, whose masses depend strongly on the functional."}, "notes": ["A carrier's mass is the harmonic mean over directions.", "The distance to the next band is the least at one k-point, among the states within 0.1 eV of the edge.", "Spin–orbit coupling on its heavy atoms can change the masses markedly.", "Coordinates of k are in the reciprocal axes of the conventional cell.", "The remaining notes are on the crystal's structure and ground state.", "In our tests on compounds of Rh, Ir, Pd, Pt or Au with oxygen or a halogen, the gap in r²SCAN was typically 30 to 50% narrower than HSE06's, which may itself be too wide."], "structure": {"cell": {"a": 5.235, "b": 9.162, "c": 5.158, "beta": 110.84}, "sites": [["Li", "4g", 0, 0.1713, 0], ["Mg", "2c", 0, 0, 0.5], ["Pt", "4h", 0, 0.3356, 0.5], ["O", "4i", 0.2526, 0, 0.2824], ["O", "8j", 0.2454, 0.1755, 0.7208]], "relaxed_in": "r²SCAN", "starting_structure": "a calculated one from the Alexandria database"}, "values": {"electron_mass_mₑ": 2.4, "electron_masses_by_direction_mₑ": {"at 6° from a": 1.8, "along b": 2.0, "at 6° from the normal to the ab plane": 4.6}, "electron_density_of_states_mass_mₑ": 4.9, "effective_density_of_conduction_states_at_300_K_per_cm3": 2.7e+20, "conduction_bottom_at": "near k = (0.23, 1, 0.32)", "distance_to_the_next_conduction_band_eV": 0.28, "hole_mass_mₑ": 2.1, "hole_masses_by_direction_mₑ": {"at 11° from a": 1.2, "along b": 2.2, "at 11° from the normal to the ab plane": 6.5}, "hole_density_of_states_mass_mₑ": 2.5, "effective_density_of_valence_states_at_300_K_per_cm3": 9.7e+19, "valence_top_at": "zone-boundary point k = (0, 1, 0)", "distance_to_the_next_valence_band_eV": 0.09}, "ground_state": {"method": "r²SCAN", "program": "dft", "energy_above_hull_meV_per_atom": 38, "magnetic_order": "none"}, "run_times": {"this_property": ["r²SCAN single point with band energies, 3 runs (11 atoms, 100 k-points): from 8 s (bands at 1 k-point) to 31 s (bands at 150 k-points) on 4 vCPUs (Intel Xeon), summing to 53 s.", "r²SCAN single point with band energies, 3 runs (11 atoms, 100 k-points): from 5 s (bands at 292 k-points) to 14 s (bands at 320 k-points) on 16 vCPUs (Intel Xeon), summing to 27 s.", "BoltzTraP2, band interpolation and Boltzmann transport (11 atoms, 5 bands, 548 irreducible k-points): 15 s on 4 vCPUs (AMD EPYC).", "Together these used 12 vCPU-minutes."]}}